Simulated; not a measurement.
{"property": "formation energy and charge levels of a defect in a 2D semiconductor or insulator", "host": "monolayer WS₂ (2H) under 4% biaxial tension", "formula": "WS2", "defect": "F on a site of S", "symbol": "F_S", "series": ["Atoms on a site of S, in monolayer WS₂ under 4% biaxial tension, with what is put in changing", "F_S in monolayer WS₂, with the biaxial strain changing"], "method": "Plane-wave PAW DFT in our DFT code, on a free-standing monolayer that repeats only in its plane, with no symmetry and no vibrations. r²SCAN+rVV10 made 72 rough relaxations in a cell of 48 sites at one k-point, from different sites, remade bonds, random moves and net spins, and from the lowest neutral shapes among 120 relaxations in the learned potential PET-MAD and in another. r²SCAN+rVV10 relaxed the lowest few at each charge in the main cell of 108 sites at Γ, and HSE06, which has no dispersion here, relaxed the lowest few of those, and each charge's shape at the next. r²SCAN+rVV10 also tried HSE06's lowest. rev-vdW-DF2 relaxed only r²SCAN+rVV10's lowest, or failing that HSE06's. Each of these three functionals has its own lattice, which is strained and held. Forces were brought under 0.025 eV/Å. The charges from −2 to +2 were tried. The screened hybrid is a single point on HSE06's structure. It is r²SCAN with a share of exact exchange that follows the sheet's calculated screening, from 6% at short range to 100% at long range. Spin–orbit coupling is only in the values that name it, which are single points with any moment along the normal. Each listed charge's lowest state in the main cell was tested by our DFT code's search for lower electronic states. A charged cell is corrected to a lone defect by our own form of the dielectric-slab correction (after Komsa and others, Phys. Rev. X 4, 031044), with r²SCAN+rVV10's static polarisabilities and the far atoms' potentials.", "lab_check_and_known_error": "This kind missed its lab check for levels, sites and ionisation energies, and passed it for the type of doping. The levels were measured by tunnelling in Mo and W dichalcogenides on substrates, while these sheets are free, and are themselves uncertain by 0.1 to 0.35 eV. With spin–orbit shifts added, HSE06's one-electron levels missed 21 measured depths by 0.30 eV on average (14% of the gap, against a mark of 10%), mostly by being shallower, and ordered 87% of clearly different pairs rightly. Its charge transition levels missed 12 by 0.29 eV (15%), the screened hybrid's by 0.27 (14%), and both ordered only 55% rightly. HSE06 had the measured type of doping in 24 of 26 cases, and the site, shape or spin in 10 of 14, some of them measured on thicker crystals, and two hosts' ionisation energies missed by 3% on average. Before doubtful measurements were set aside those were 25 of 29, 10 of 15 and, for three hosts, 6%. No formation energy was checked against a measurement. In r²SCAN+rVV10, and mostly in Mo and W dichalcogenides, a cell about twice as large moved formation energies and levels by 0.02 eV on average (under 1% of the mean energy or gap), though a shallow carrier's can move by 0.2. In that functional VASP repeated 49 formation energies to 0.02 eV on average (0.7% of their mean size), and 99 levels to under 0.01 eV (0.3% of the gap). In 59 cases from across this kind, a search with three times the starts found an HSE06 state that was over 0.1 eV lower (4% of a typical gap) at 10 of 195 charges, by up to 0.85 eV, though at none in a Mo or W dichalcogenide.", "definitions": "A defect counts as named while its guests stay near their sites and no other atom leaves its own by most of a bond. Other defects of the same atoms, such as swaps, weren't searched in full. Charge transition levels are thermodynamic, between the lowest shapes and spins found at each charge, and include the weakly screened energy of charging a sheet in vacuum. Of the band gaps, only the screened hybrid's and G₀W₀'s have that energy too, so a level just beyond another method's edge (a negative depth) can be inside a free sheet's gap. The screened hybrid's depths can be a few tenths of an eV too large, as its gap is mostly wider than G₀W₀'s and lacks spin–orbit coupling. A substrate or a dielectric would narrow the gap, and make donors and acceptors shallower. A carrier spreads over the cell if its mean weight on the outer half of the atoms is over 60% of that on all. A charge that is only such a carrier isn't counted, and a method that doesn't hold a charge has no value for its levels. A defect that is positive at mid-gap acts as a donor, and one that is negative as an acceptor, while a neutral one may still be a deep trap. There two charges are given where a level lies within 0.1 eV, and a neutral defect's spread carrier counts as given up. The screening length is 2π times the in-plane polarisability. One-electron levels are Kohn–Sham eigenvalues above that method's valence band, aligned by the far atoms with no charge correction. They're among the ten bands on either side of the last filled one, less those that spread over the cell. Without spin or spin–orbit coupling each holds two electrons. HSE06's solid reservoirs have r²SCAN+rVV10's cells, which are scaled to its own minimum unless they hold layers, chains or molecules. In a limit that is rich in one of the host's elements, the monolayer sets the other's, and no further compound is considered. A method in which the monolayer is unstable against its elements has no such limits. Heights count from the bent sheet, and nearest atoms are in Å from the defect's middle, with z along the normal. Moments are Hirshfeld's. A small v is a vacancy.", "notes": ["At the charge +2, r²SCAN+rVV10 didn't hold a further hole at the defect.", "At the charge -1, HSE06 didn't hold a further electron at the defect.", "At the charge -2, r²SCAN+rVV10 didn't hold a further electron at the defect."], "host_values": {"lattice_constants_Å": {"HSE06": [3.285], "r²SCAN+rVV10": [3.297], "rev-vdW-DF2": [3.3]}, "bonds_in_HSE06_Å": {"W–S": [2.43]}, "band_gap_eV": {"HSE06": 1.38, "screened hybrid": 1.91, "r²SCAN+rVV10": 1.02, "rev-vdW-DF2": 1.01, "r²SCAN+rVV10 with spin–orbit coupling": 0.99}, "valence_band_from_the_vacuum_eV": {"HSE06": -5.89, "screened hybrid": -6.17, "r²SCAN+rVV10": -5.69, "rev-vdW-DF2": -5.74, "r²SCAN+rVV10 with spin–orbit coupling": -5.67}, "static_screening_length_in_r²SCAN+rVV10_Å": 41.2, "formation_energy_eV_per_formula_unit": {"HSE06": -2.58, "r²SCAN+rVV10": -2.39, "rev-vdW-DF2": -2.34}}, "formation_energy_when_neutral_eV": {"from F₂ gas and α-S": {"HSE06": 0.14, "r²SCAN+rVV10": -0.16, "rev-vdW-DF2": 0.04}, "on the two limits": "They are lower bounds, since a guest's own compounds with the host's elements may form first, which can raise them by several eV.", "W-rich, with F from F₂ gas": {"HSE06": -1.15, "r²SCAN+rVV10": -1.35, "rev-vdW-DF2": -1.13}, "S-rich, with F from F₂ gas": {"HSE06": 0.14, "r²SCAN+rVV10": -0.16, "rev-vdW-DF2": 0.04}}, "charge_with_the_Fermi_level_at_mid_gap": {"HSE06": "0", "screened hybrid": "0", "r²SCAN+rVV10": "0", "rev-vdW-DF2": "0"}, "charges_stable_within_the_gap": {"HSE06": [1, 0], "screened hybrid": [1, 0]}, "charge_transition_levels": [{"transition": "(+1/0)", "from_the_vacuum_eV": {"HSE06": -5.41, "screened hybrid": -5.38, "r²SCAN+rVV10": -5.37, "rev-vdW-DF2": -5.35, "r²SCAN+rVV10 with spin–orbit coupling": -5.37}, "above_the_valence_band_eV": {"HSE06": 0.48, "screened hybrid": 0.79, "r²SCAN+rVV10": 0.32, "rev-vdW-DF2": 0.39, "r²SCAN+rVV10 with spin–orbit coupling": 0.3}, "below_the_conduction_band_eV": {"HSE06": 0.9, "screened hybrid": 1.12, "r²SCAN+rVV10": 0.69, "rev-vdW-DF2": 0.62, "r²SCAN+rVV10 with spin–orbit coupling": 0.68}}], "agreement_of_the_methods": "HSE06, r²SCAN+rVV10 and rev-vdW-DF2 disagree on the sign of the formation energy from the elements, and span 0.30 eV, or 188% of the largest. HSE06, screened hybrid, r²SCAN+rVV10 and rev-vdW-DF2 agree on its charge at mid-gap. From the vacuum, the 4 functionals' (+1/0) levels span 0.06 eV, or 4% of HSE06's gap.", "states": [{"charge": 1, "method": "HSE06", "net_spin_μB": 0, "structure": "One F lies 0.31 Å inwards from a site of S, with 3 W at 2.26 Å.", "Bader_charges_e": ["F -0.74"], "one_electron_levels_in_the_gap_eV": {"HSE06": [], "r²SCAN+rVV10 with spin–orbit coupling": []}, "charge_correction_eV": 0.72, "nearest_atoms": ["F 0.00 0.00 1.19", "W 0.00 -1.90 -0.04", "W 1.64 0.95 -0.04", "W -1.65 0.95 -0.04", "S 0.00 0.00 -1.53", "S 1.63 2.81 1.50", "S 1.62 -2.82 1.50", "S -3.25 0.01 1.50", "S -1.62 -2.82 1.50", "S -1.63 2.81 1.50", "S 3.25 0.01 1.50"]}, {"charge": 0, "method": "HSE06", "net_spin_μB": 1, "structure": "One F lies 0.19 Å inwards and 0.45 Å sideways from a site of S, with 2 W at 2.15 Å. From it, that site's other neighbours are 1 W at 2.90 Å.", "largest_moments_μB": ["W 0.78"], "Bader_charges_e": ["F -0.75"], "one_electron_levels_in_the_gap_eV": {"HSE06": ["0.10: up, filled, 64% on W, 29% on S, 7% on F"], "r²SCAN+rVV10 with spin–orbit coupling": ["0.27: filled"]}, "nearest_atoms": ["F 0.00 0.00 1.32", "W 0.34 -1.68 0.02", "W -1.28 1.14 0.02", "W 2.16 1.25 -0.16", "S 0.41 0.24 -1.46", "S -2.92 0.21 1.52", "S -1.28 -2.63 1.52", "S -1.23 3.03 1.53", "S 2.01 -2.58 1.53", "S 2.05 3.04 1.46", "S 3.66 0.26 1.46", "W -2.90 -1.67 -0.01"], "next_states_found": [{"higher_by_eV": {"HSE06": 0.36}, "net_spin_μB": 1, "structure": "One F lies 0.33 Å inwards from a site of S, with 3 W at 2.25, 2.27 and 2.30 Å."}]}], "run_times": ["r²SCAN+rVV10 single point in our DFT code (48 atoms): 14 s on 4 vCPUs (AMD EPYC).", "r²SCAN+rVV10 rough relaxations of the search, up to eight in turn, in our DFT code, 20 runs (48 atoms): 42 to 1,287 s each on 4 vCPUs (AMD EPYC 9755).", "relaxations with a learned potential, and not DFT (48 atoms): 3 s on one shared H100.", "relaxations with the learned potential PET-MAD, and not DFT (48 atoms): 63 s on 16 vCPUs (Intel Xeon).", "r²SCAN+rVV10 single point in our DFT code, 4 runs (108 atoms): 60 to 130 s each on 16 vCPUs (AMD EPYC 9755, Intel Xeon, Intel Xeon 6975P-C).", "r²SCAN+rVV10 relaxation in our DFT code, 11 runs (108 atoms): 88 to 357 s each on 16 vCPUs (AMD EPYC 9755, Intel Xeon 6975P-C).", "HSE06 single point in our DFT code (108 atoms): 418 s on 16 vCPUs (AMD EPYC 9755).", "HSE06 relaxation in our DFT code, 8 runs (108 atoms): 13 to 35 s each on one H100.", "HSE06 search for a lower electronic state in our DFT code, 2 runs (108 atoms): 39 to 48 s each on one H100.", "r²SCAN+rVV10 search for a lower electronic state in our DFT code, 2 runs (108 atoms): 359 to 499 s each on 16 vCPUs (AMD EPYC 9755, Intel Xeon 6975P-C).", "screened hybrid single point in our DFT code (108 atoms): 24 s on one H100.", "screened hybrid single point with a search for a lower electronic state in our DFT code, 2 runs (108 atoms): 45 to 114 s each on one H100.", "rev-vdW-DF2 single point in our DFT code (108 atoms): 26 s on 16 vCPUs (AMD EPYC).", "rev-vdW-DF2 relaxation with a search for a lower electronic state in our DFT code, 2 runs (108 atoms): 102 to 314 s each on 16 vCPUs (AMD EPYC 9755, Intel Xeon 6975P-C).", "r²SCAN+rVV10 spin–orbit single point in our DFT code (108 atoms): 14 s on one H100.", "r²SCAN+rVV10 spin–orbit single point with a search for a lower electronic state in our DFT code, 2 runs (108 atoms): 18 to 34 s each on one H100."]}